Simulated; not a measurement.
{"formula": "Sb2Se3", "space_group": "Pnma", "property": "point defect", "of": {"defect": "Se vacancy", "site": ["Se", "4c", 0.2104, 0.25, 0.306]}, "method": {"name": "DD-RSH-CAM supercell at one k-point, with the atoms relaxed from where r²SCAN+rVV10 left them after a search in PBEsol, and corrected for its size, with r²SCAN+rVV10's changes of energy in a larger supercell of 120 atoms", "program": "VASP 6.6.1, with our DFT code for the band gap and the permittivities, and pydefect 0.10.1 for the correction", "known_error": "Seven anion vacancies' levels were 0.2 eV from measured ones on average; those tests had no larger supercell and no relaxation in the hybrid."}, "notes": ["An element's sites are numbered in the order in which the structure lists them.", "The remaining notes are on the crystal's structure and ground state.", "Without spin–orbit coupling, a narrow gap in r²SCAN+rVV10 of a compound of Sb, Te, Hg or Tl can be too wide as well as too narrow."], "caution": "Some of these results are doubtful; see the notes after them.", "structure": {"cell": {"a": 12.011, "b": 3.989, "c": 11.603}, "sites": [["Sb", "4c", 0.0302, 0.25, 0.1709], ["Sb", "4c", 0.3552, 0.25, 0.9615], ["Se", "4c", 0.0531, 0.25, 0.6287], ["Se", "4c", 0.2104, 0.25, 0.306], ["Se", "4c", 0.3721, 0.25, 0.5542]], "relaxed_in": "r²SCAN+rVV10", "starting_structure": "a measured one from the Crystallography Open Database"}, "values": {"host_band_gap_eV": 1.38, "stable_charges": [2, 0], "further_charges_may_be_stable": true, "transition_levels": [{"charges": "+2/0", "above_valence_band_eV": 1.0, "below_conduction_band_eV": 0.39}]}, "ground_state": {"method": "r²SCAN+rVV10", "program": "our DFT code", "energy_above_hull_meV_per_atom": 0, "magnetic_order": "none"}, "notes_on_the_results": {"notes": ["Charges from +2 to 0 were calculated, in a supercell of 60 atoms whose images lie 11.6 Å apart. There, at one mean-value k-point, away from Γ, VASP relaxed 28 defect structures with PBEsol, and then, with r²SCAN+rVV10, the best at each charge that the defect held. A relaxation stops, often at its first step in the second functional, once it is predicted to gain under 4 meV more in the first or 8 meV in the second, and that gain is counted. One that runs out of steps may have up to 50 meV left. The size correction (after Kumagai and Oba) uses a static permittivity of 13 to 111 by axis. Each of three sites of Se had its own search through the charges. The numbers here are for the site Se2, on which the defect costs least in r²SCAN+rVV10, to within 0.1 eV, in mid-gap.", "VASP then relaxed the perfect cell and two of the defect's structures in DD-RSH-CAM, on the same lattice but without dispersion forces. The perfect cell's atoms moved by up to 0.07 Å, which gained 0.55 eV, and the defect's structures were given the same moves beforehand. The valence-band top is the perfect cell's highest level, moved by r²SCAN's step from its k-point to the true top. The gap of 1.38 eV is DD-RSH-CAM's by our DFT code on r²SCAN's structure, plus the 0.04 eV by which relaxing widened it at the cell's k-point. These values leave out spin–orbit coupling, which narrows the ground state's gap by 0.08 eV. DD-RSH-CAM's share of exact exchange falls from 100% at short range to 7% at long range, which is the inverse of the crystal's electronic permittivity, and is half way between at 0.4 Å.", "With r²SCAN+rVV10, VASP also relaxed the states that are stable or nearly so in a larger supercell, of 120 atoms whose images lie 16.7 Å apart, and corrected them likewise. That changed their energies by +0.01 eV at +2 and +0.01 eV at 0. DD-RSH-CAM wasn't run in that cell, and its energies at those charges are given the same changes.", "As the Fermi level rises through the gap, the defect's charge seems to go from +2 to 0. (+2/0) lies 1.00 eV above the valence-band top and 0.39 eV below the conduction-band bottom. It takes more than one electron at once (negative U), and there the charge +1 lies 0.38 eV higher by a hydrogen-like estimate.", "Counting from the valence-band top, the study from r²SCAN+rVV10's energies, in HSE06's gap of 1.4 eV, has (+2/0) at 0.90 eV. That puts (+2/0) 0.50 eV below HSE06's conduction-band bottom.", "At a charge of +2, its 3 nearest Sb (at first 2.61 to 2.78 Å away) move by 0.2 to 0.7 Å outwards. At a charge of 0, its 3 nearest Sb (at first 2.61 to 2.78 Å away) move by up to 0.3 Å outwards and 0.6 Å inwards.", "The defect's own relaxation in DD-RSH-CAM gained 0.05 eV at +2 and 0.03 eV at 0.", "No run was made at a negative charge, since the search stops where PBEsol shows no level of the defect's own for more electrons, so such a state isn't ruled out.", "The levels on the other sites are only for information, and are from r²SCAN+rVV10's energies in the first supercell, counted from HSE06's valence-band top. On Se3 it costs 0.15 eV more in mid-gap, and has (+2/−2) at 0.91 eV. On Se1 it costs 0.39 eV more in mid-gap, and has (+2/0) at 0.64 eV. Another site is within 0.1 eV of the cheapest somewhere in the gap, and its donor and acceptor levels may differ from the reported site's by over 0.25 eV, so the real crystal may have both sites' levels.", "The study in r²SCAN has these doubts, which the hybrid hasn't tested. With the Fermi level at the conduction-band bottom, Sb on Se's site and a distant vacancy of Sb together cost 2.1 eV less, so there this vacancy may turn into such a pair. A separate search, for the crystal's doping limits, found this defect lower in the first supercell, with a formation energy at the valence-band top of 2.25 eV at a charge of −1 and 3.11 eV at −2, though perhaps on another site. So a stable charge or a level may be missing or wrong here."]}, "run_times": {"this_property": ["Our DFT code, r²SCAN DFPT permittivity and Born charges with their ground state (20 atoms, 40 k-points, 240-point k-mesh for the density and further k-points of its own for the field's response): 6.2 min on 16 vCPUs (AMD EPYC).", "Our DFT code, RPA@r²SCAN dielectric matrix at one q-point with its ground state (20 atoms, 2 k-points, 2,319 empty bands, 100 eV screening cutoff): 1.7 min on 16 vCPUs (AMD EPYC).", "Our DFT code, DD-RSH-CAM single point (20 atoms, 32 k-points): 3.4 min on 32 vCPUs (AMD EPYC).", "Our DFT code, DD-RSH-CAM's screened stand-in single point with band energies (20 atoms, 32 k-points, bands at 4 k-points): 4.3 min on 32 vCPUs (AMD EPYC).", "Our DFT code, r²SCAN single point (20 atoms, 20 k-points): 16 s on 4 vCPUs (AMD EPYC).", "Our DFT code, r²SCAN single point (20 atoms, 84 k-points): 13 s on 16 vCPUs (AMD EPYC).", "Our DFT code, r²SCAN single point with band energies, 3 runs (20 atoms, 20 k-points): from 10 s (bands at 41 k-points) to 18 s (bands at 59 k-points) on 16 vCPUs (AMD EPYC), summing to 44 s.", "Our DFT code, r²SCAN single point with band energies (20 atoms, 32 k-points, bands at 4 k-points): 24 s on 4 vCPUs (AMD EPYC).", "Our DFT code, HSE06 single point with band energies (20 atoms, 32 k-points, bands at 4 k-points): 4.3 min on 32 vCPUs (AMD EPYC).", "Our DFT code, r²SCAN DFPT Γ-point phonons, permittivity and Born charges with their ground state (20 atoms, 40 k-points, 240-point k-mesh for the density and further k-points of its own for the field's response): 8.1 min on 16 vCPUs (AMD EPYC).", "Our DFT code, r²SCAN DFPT Γ-point phonons with their ground state (20 atoms, 162 k-points): 3.9 min on 16 vCPUs (AMD EPYC).", "pydefect, finite-size charge corrections, 30 runs: 2 to 5 s each on 4 vCPUs (AMD EPYC), summing to 89 s.", "Its runs, timed or not, include those on the perfect crystal, and the semilocal search for the defect's structures."]}}